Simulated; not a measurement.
{"formula": "Tl2NpPu2S6", "space_group": "C2/m", "property": "band gap", "method": {"name": "HSE06, without phonons or spin–orbit coupling", "program": "dft", "known_error": "We have no test on such magnets, and in our tests on four magnetic dioxides of actinides HSE06 missed the measured gap by 0.3 eV on average."}, "notes": ["The least direct gap is taken within one spin.", "Spin–orbit coupling, which is left out, may narrow this gap.", "In our tests on 202 insulators with thallium, it took 0.15 eV off the gap in the median, and up to 1.0.", "HSE06 with spin–orbit coupling isn't set up here for magnets.", "Coordinates of k are in the reciprocal axes of the conventional cell.", "The remaining notes are on the crystal's structure and ground state.", "A partly filled 5f shell has several states in r²SCAN, and a calculation can end in one that is up to 0.1 eV per atom above the lowest, with another gap and another ranking of the magnetic orders.", "The ground state's moments on neptunium and plutonium are the spins alone, without the orbital moments that spin–orbit coupling brings. The real moments on neptunium and plutonium, and their order, may be quite different, or they may vanish.", "r²SCAN puts the filled 5f levels of neptunium and plutonium too high and the empty ones too low, so the real gap may be much wider than r²SCAN's.", "r²SCAN+rVV10 can choose the wrong magnetic order, or give one to a crystal that really has none."], "caution": "The crystal's structure or ground state is in some doubt; see the notes after the results.", "values": {"band_gap_eV": 1.8, "gap_type": "indirect", "valence_top_at": "zone-boundary point k = (0.5, 0.5, 0)", "conduction_bottom_at": "zone-boundary point k = (0, 1, 0.5)", "least_direct_gap_eV": 1.85, "least_direct_gap_at": "zone-boundary point k = (0, 1, 0.5)", "band_gap_with_spin_orbit_eV": null}, "structure": {"cell": {"a": 7.09, "b": 12.168, "c": 7.722, "beta": 108.01}, "sites": [["Tl", "4g", 0, 0.1691, 0], ["Np", "2c", 0, 0, 0.5], ["Pu", "4h", 0, 0.3338, 0.5], ["S", "4i", 0.255, 0, 0.3022], ["S", "8j", 0.2284, 0.1638, 0.6967]], "relaxed_in": "r²SCAN+rVV10", "starting_structure": "a calculated one from the Alexandria database"}, "ground_state": {"method": "r²SCAN+rVV10", "program": "dft", "energy_above_hull_meV_per_atom": 46, "band_gap_eV": 0.58, "magnetic_order": "ferromagnetic", "kind_of_order_is_decided_in_this_method": false}, "notes_on_the_results": {"notes": ["Both edges belong to the majority spin.", "The remaining notes are on the crystal's structure and ground state.", "The magnetic order is undecided, since the states that were compared may fill their orbitals differently."]}, "run_times": {"this_property": ["HSE06 single point with band energies, 2 runs (11 atoms, 3×3×3 k-mesh, bands at 11 k-points, spin-polarised): 7.2 to 12 min each on 16 vCPUs (Intel Xeon).", "PBEsol+U single point, 2 runs (11 atoms, 8 k-points, spin-polarised): 13 to 37 s each on 4 vCPUs (Intel Xeon).", "PBEsol+U search for the lowest filling of the orbitals (11 atoms, 8 k-points, spin-polarised, light settings): 93 s on 4 vCPUs (Intel Xeon).", "Together these used 5.2 vCPU-hours."]}}